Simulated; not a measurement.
{"property": "XPS core-level shifts at a defect", "host": "silicon", "formula": "Si", "space_group": "Fd-3m", "defect": "B on a site of Si next to Te on a site of Si", "symbol": "B_Si–Te_Si(+1)", "charge": 1, "series": ["Core-level shifts of Te in silicon", "Core-level shifts of B in silicon", "Core-level shifts of the host's atoms around a guest on a site of Si next to Te on a site of Si in silicon"], "method": "Every value is calculated by DFT, and not measured, in the plane-wave PAW program VASP 6.6.1. The cell has 216 sites, on a lattice from r²SCAN in our DFT code, with one mean-value k-point, a cutoff of 320 eV and the PAW files B_GW, Si_GW and Te_GW. The start is the lowest state of this charge in an earlier search of many sites, shapes and spins, in r²SCAN and HSE06. Its relaxation is in the meta-GGA r²SCAN, as a closed shell. That state's bonds, charges and core levels are used to choose at most three atoms, within 5.5 Å of the defect. On that structure, r²SCAN, the screened hybrid HSE06 and the GGA PBEsol give each one's binding energy as the difference of two total energies (ΔSCF), without and with a whole core hole. Its electron leaves the cell, the valence electrons relax, and the atoms and the other core electrons are held. The hole has no spin, and there is no spin–orbit coupling. Such an energy holds a constant of the PAW file, so only its shift is given, from a reference in the same supercell. Our own code aligns each cell with the perfect one by its far atoms' core levels, and takes out the potential of a charged defect's images, as Kumagai and Oba's point charges (Phys. Rev. B 89, 195205) in the crystal's calculated static permittivity. The warm-ups start from neutral atoms' density, which in a charged cell draws a harmless warning from VASP's mixer (BRMIX).", "definitions": "A positive shift is to a higher binding energy. It's that between two peaks of one sample, with one Fermi level, in the limit of few defects. A defect that moves the Fermi level also moves all the peaks together, which isn't counted. A charged defect's own potential is counted, with no screening by free carriers or by a nearby defect of the other sign. The initial-state part is from the Kohn–Sham core level in the ground state, and the screening part is the rest, which is negative where the electrons screen the hole better than at the reference. The final state is the one that an SCF with a closed shell reached, and there are no satellites, widths or intensities. Few atoms lie beside a dilute defect, so a shift doesn't show that its peak could be seen. A small v is a vacancy.", "lab_check": "This method missed its lab check, whose mark was a mean miss of 25%. On 36 shifts of a host's atom with one or two known bonds changed, r²SCAN's mean miss was 0.63 eV, or 56% of the measured shifts' mean size (59% in HSE06 and 52% in PBEsol). Of the 34 that were measured at 0.3 eV or more, it gave 33 the right sign and 1 almost no shift, but it gave the smaller shift of Si–H in silicon the wrong sign. All are lines of O, C, Si, Ge or As, so no metal's line was checked, and none was measured at a lone defect in a bulk crystal. They are of the same bond at a surface, at an interface or in a film, where its strain, screening and charge differ. Our shift was too large in 13 of the 14 where our defect was charged (mostly O–H), and too small in 15 of the 22 where it was neutral. On 6 shifts between two forms of a guest, mostly in heavily doped or implanted samples, r²SCAN's mean miss was 2.55 eV (89%), with every sign right. Most of that miss is from two shifts in SiO₂ between forms of opposite charge, which it made about 2.5 times too large.", "known_error": "In our tests in r²SCAN, a cell about twice as large moved 35 shifts at 16 charged defects by a mean 0.02 eV (1.5% of their mean size) and at most 0.08, and 12 shifts at 6 neutral ones by a mean 0.04 eV (6%) and at most 0.15, at a deep defect in silicon. A cutoff of 600 eV with harder PAW files for the light elements moved 20 shifts by a mean 0.01 eV (0.7%). Like atoms' core levels in the perfect cells differ by up to 0.04 eV, and mostly by under 0.01, so a shift of under 0.1 eV means little. Searching 61 defects again, with three times the random moves, found a lower state at 7 of their 183 stable charges (4%).", "notes": ["With one k-point, atoms that should be alike beside a deep defect in silicon can differ in their places and shifts, and the most shifted of them is the one given. ", "In our test on one pair of gas molecules, the frozen core of this PAW file for B made the B 1s shift 7% larger than all-electron ΔSCF's in PySCF.", "In our tests on a few gas molecules, the frozen core of this PAW file for Si made Si 2p shifts about 10% larger than all-electron ΔSCF's in PySCF with bonds to F or Cl, and about 20% with bonds to O."], "lines": [{"line": "Te 3d", "atom": "Te1", "which": "the defect's own Te", "neighbours_in_r²SCAN": "1 B at 2.40 Å and 3 Si at 2.63 Å", "against": "the line of Te_Si(+2) in the same crystal", "shift_eV": {"r²SCAN": -0.32, "HSE06": -0.33, "PBEsol": -0.28}, "agreement_between_methods": "The three methods agree on the sign. They span 0.05 eV, or 16% of their mean size.", "parts_in_r²SCAN_eV": {"initial_state": -0.32, "screening": 0.0}, "alignment_and_images_included_in_r²SCAN_eV": -0.25, "reference_sites_in_r²SCAN": [{"neighbours": "4 Si at 2.62 Å"}]}, {"line": "B 1s", "atom": "B2", "which": "the defect's own B", "neighbours_in_r²SCAN": "3 Si at 2.08 Å and 1 Te at 2.40 Å", "against": "the line of B_Si(-1) in the same crystal", "shift_eV": {"r²SCAN": 1.51, "HSE06": 1.59, "PBEsol": 1.4}, "agreement_between_methods": "The three methods agree on the sign. They span 0.19 eV, or 13% of their mean size.", "parts_in_r²SCAN_eV": {"initial_state": 1.5, "screening": 0.01}, "alignment_and_images_included_in_r²SCAN_eV": 0.46, "reference_sites_in_r²SCAN": [{"neighbours": "4 Si at 2.08 Å"}]}, {"line": "Si 2p", "atom": "Si7", "which": "the Si whose bonds the defect changes most, or one of several such, which is on or near a site of its own, 2.6 Å from the nearest part of the defect", "neighbours_in_r²SCAN": "3 Si at 2.35 Å and 1 Te at 2.63 Å", "against": "the line of Si in the perfect crystal", "note": "With the hole the lowest empty level lies only 0.14 eV in PBEsol above the highest filled one, at this k-point. So some charge may have fallen towards that hole, or another final state may lie close by, and this shift is less sure.", "shift_eV": {"r²SCAN": 0.98, "HSE06": 1.04, "PBEsol": 0.89}, "agreement_between_methods": "The three methods agree on the sign. They span 0.15 eV, or 15% of their mean size.", "parts_in_r²SCAN_eV": {"initial_state": 1.03, "screening": -0.05}, "alignment_and_images_included_in_r²SCAN_eV": 0.22, "reference_sites_in_r²SCAN": [{"neighbours": "4 Si at 2.36 Å"}]}], "structure_in_r²SCAN": {"shape": "One Te lies on a 4-fold site of Si, with 1 B at 2.40 Å and 3 Si at 2.63 Å. One B lies on a 4-fold site of Si, with 3 Si at 2.08 Å and 1 Te at 2.40 Å. Those two atoms are 2.40 Å apart.", "largest_force_eV_per_Å": 0.02, "triplet_above_the_closed_shell_at_this_structure_and_k_point_eV": 0.94, "nearest_and_most_shifted_atoms": {"columns": "atom, x, y and z (Å from the defect's middle), and initial-state shift (eV; B 1s, Si 2p and Te 3d) from its own site in the perfect crystal, or for one of the defect's own atoms from its reference", "rows": ["Te1 -0.690 0.692 -0.692 -0.32", "B2 0.691 -0.692 0.692 +1.50", "Si3 1.814 -1.818 -0.651 +0.25", "Si4 1.814 0.651 1.818 +0.25", "Si5 -0.655 -1.816 1.816 +0.25", "Si6 -2.278 -0.689 -2.272 +1.03", "Si7 -2.278 2.272 0.689 +1.03", "Si8 0.688 2.277 -2.277 +1.02", "Si9 0.565 -3.256 3.257 +0.14", "Si10 3.255 -3.257 0.566 +0.13", "Si11 3.256 -0.566 3.257 +0.13", "Si12 3.246 2.100 0.579 +0.23", "Si13 3.246 -0.579 -2.099 +0.23", "Si14 0.576 -3.247 -2.100 +0.23", "Si15 0.576 2.100 3.248 +0.23", "Si16 -2.101 -3.249 0.579 +0.23", "Si17 -3.548 -1.963 -0.766 +0.35", "Si18 -3.548 0.767 1.963 +0.35", "Si19 -0.829 3.546 -3.546 +0.41", "Si20 -3.546 0.828 -3.544 +0.41", "Si21 -3.546 3.545 -0.828 +0.41"]}, "references": {"B_Si(-1)": "One B lies on a 4-fold site of Si, with 4 Si at 2.08 Å.", "Te_Si(+2)": "One Te lies on a 4-fold site of Si, with 4 Si at 2.62 Å."}, "primitive_cell_Å": ["0.0000 2.7221 -2.7221", "-2.7221 -2.7221 0.0000", "0.0000 2.7221 2.7221"], "supercell_matrix": [[-3, -6, -3], [-3, 0, 3], [-3, 0, -3]], "nearest_image_Å": 16.3}, "run_times": ["r²SCAN relaxation in VASP, with core levels and a triplet's single point, 3 runs (216 atoms): 792 to 1,643 s each on 16 vCPUs (AMD EPYC).", "r²SCAN relaxation of the perfect cell in VASP, with core levels and Bader charges (216 atoms): 466 s on 16 vCPUs (AMD EPYC).", "r²SCAN single point in VASP, and its Bader charges in critic2 (216 atoms): 447 s on 16 vCPUs (Intel Xeon).", "r²SCAN single points without a core hole and with each, in VASP, from a semilocal warm-up, 4 runs (216 atoms): 456 to 978 s each on 16 vCPUs (AMD EPYC, Intel Xeon).", "HSE06 single point without a core hole, in VASP, from a semilocal warm-up, 4 runs (216 atoms): 758 to 1,251 s each on 16 vCPUs (AMD EPYC, Intel Xeon).", "HSE06 single point with a core hole, in VASP, from a semilocal warm-up, 6 runs (216 atoms): 870 to 1,416 s each on 16 vCPUs (AMD EPYC).", "PBEsol single points without a core hole and with each, in VASP, from a semilocal warm-up, 4 runs (216 atoms): 297 to 425 s each on 16 vCPUs (AMD EPYC, Intel Xeon).", "PBEsol single point without a core hole, in VASP, from a semilocal warm-up (216 atoms): 156 s on 16 vCPUs (AMD EPYC)."]}